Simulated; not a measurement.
{"formula": "CsRbSbF5", "space_group": "Cmcm", "property": "electric field gradients and quadrupole couplings", "method": {"name": "r²SCAN", "program": "dft", "known_error": "In our tests on 74 crystals, 83 quadrupole couplings of various elements lay typically 10% from the measured ones, and within 25% four times in five, though small ones can be far off."}, "notes": ["The gradients are for atoms at rest. Vzz is the tensor's principal value of largest size. A coupling is the size of eQVzz/h, for the isotope's tabulated quadrupole moment Q (Stone, IAEA, INDC(NDS)-0833, 2021). A site's number counts its element's sites in the structure's order.", "Spin–orbit coupling is left out, which can move the gradients at and beside Sb. In our tests it moved some heavy elements' by next to nothing, and Bi's in Bi₂Se₃ by over half.", "The remaining notes are on the crystal's structure and ground state.", "The gap of a halide in r²SCAN is typically 25 to 35% too narrow, by our tests."], "structure": {"cell": {"a": 6.524, "b": 14.197, "c": 7.033}, "sites": [["Cs", "4c", 0, 0.0561, 0.25], ["Rb", "4c", 0, 0.7421, 0.25], ["Sb", "4c", 0, 0.4031, 0.25], ["F", "4c", 0, 0.2651, 0.25], ["F", "16h", 0.2255, 0.376, 0.0471]], "relaxed_in": "r²SCAN", "starting_structure": "a calculated one, made by putting other elements into a structure from the Materials Project or the Crystallography Open Database and relaxing it with the learned potential PET-OMat"}, "values": {"sites": {"Cs": {"Vzz_1e21_V_per_m2": -1.87, "asymmetry": 0.53, "isotope": "133Cs", "quadrupole_coupling_size_MHz": 0.155, "highest_NQR_line_MHz": 0.032}, "Rb": {"Vzz_1e21_V_per_m2": 1.5, "asymmetry": 0.31, "isotope": "87Rb", "quadrupole_coupling_size_MHz": 4.84, "highest_NQR_line_MHz": 2.46}, "Sb": {"Vzz_1e21_V_per_m2": -31.5, "asymmetry": 0.06, "Vzz_axis": "along b (towards a neighbouring F)", "isotope": "121Sb", "quadrupole_coupling_size_MHz": 413, "highest_NQR_line_MHz": 124}, "F1": {"Vzz_1e21_V_per_m2": 13.2, "asymmetry": 0.02}, "F2": {"Vzz_1e21_V_per_m2": 7.73, "asymmetry": 0.25}}}, "ground_state": {"method": "r²SCAN", "program": "dft", "energy_above_hull_meV_per_atom": 8, "magnetic_order": "none"}, "notes_on_the_results": {"notes": ["By Löwdin's projections, Sb's p orbital along the axis of Vzz holds 0.73 electrons, and the two across it 0.45 each on average. These counts move charge from anions to cations, so they compare only between sites with like neighbours, and to about 0.03 electron. In our tests such counts followed large changes of a gradient, but not always those of about 10%."]}, "run_times": {"this_property": ["r²SCAN single point with electric field gradients (16 atoms, 144 k-points): 18 s on 4 vCPUs (AMD EPYC).", "r²SCAN single point (16 atoms, 144 k-points): 32 s on 4 vCPUs (AMD EPYC).", "Together these used 3.3 vCPU-minutes."]}}